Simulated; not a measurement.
{"formula": "IrSb3", "space_group": "Im-3", "property": "an insulator's band gap by Slater's half-occupation idea, a semilocal stand-in for GW", "method": {"name": "the DFT-1/2 method, starting from the crystal as relaxed in r²SCAN", "program": "VASP 6.6.1; Quantum ESPRESSO 7.5 for the free atoms' tabulated potentials", "run_in": "PBEsol-1/2", "in_general": "Ferreira, Marques and Teles's method (2008) adds to PBEsol the change in an atom's potential on losing half an electron, cut off to give the widest gap. It is self-consistent, without spin–orbit coupling. Against Tran and Blaha's measured gaps (2017), ours average 0.3 eV too wide for 32 semiconductors (at worst 1.0), and too narrow for five wide-gap oxides (0.5), seven wide-gap halides (1.0), and copper(I) oxide and halides (0.9). Quantum ESPRESSO's atomic code gives that change in the potential, and VASP the levels. Our own scripts trim the change, add it to the PAW data, choose the shells and radii, and find the band edges.", "caveats": ["Its base functional and its rule for d shells were kept here partly because the alternatives overshot measured gaps further, and this crystal may have been among those compared."]}, "structure": {"cell": {"a": 9.327}, "sites": [["Ir", "8c", 0.25, 0.25, 0.25], ["Sb", "24g", 0, 0.1534, 0.3397]], "relaxed_in": "r²SCAN", "starting_structure": "a measured one from the Crystallography Open Database"}, "values": {"band_gap_in_PBEsol-1/2_in_eV": 0.2, "excess_of_the_least_direct_gap_over_the_band_gap_in_PBEsol-1/2_in_eV": 0}, "notes_on_the_results": {"notes": ["Band gap in PBEsol-1/2, by VASP, on the structure that r²SCAN gave: 0.20 eV, direct, at Γ.", "In plain PBEsol, the valence top's projection on the atoms' orbitals is 84% Sb p. A quarter of an electron was taken from Sb 5p, since its atoms are bonded to corrected atoms and share the hole with them.", "The radius was scanned on a coarser k-mesh, where plain PBEsol gives a gap of 0.11 eV. With Sb 5p's potential cut off at 1.63, 1.91 and 2.23 Å, the gap is 0.11, 0.19 and 0.18 eV, so 2.02 Å was taken, at the peak of a curve through those.", "With the correction, the projection is 85% Sb p at the valence top, and 42% Ir d, 25% Ir s and 25% Sb s at the conduction bottom.", "Band gap in r²SCAN itself, by our DFT code in the ground state: 0.36 eV, direct, at Γ."]}, "run_times": {"this_calculation": ["VASP, PBEsol-1/2 ground state and band-edge search, with the coarser runs that choose the correction (16 atoms, 4×4×4 k-mesh): 20 min on 16 vCPUs (AMD EPYC)."]}}